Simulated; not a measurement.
{"formula": "Al2BiSb", "space_group": "I-42d", "property": "point defect", "of": {"defect": "Si on Al's site"}, "method": {"name": "r²SCAN+rVV10 supercell at one k-point, searched from several starting structures in PBEsol, corrected for its size, and set against HSE06's band edges", "program": "VASP 6.6.1, with our DFT code for the band edges and the permittivity, and pydefect 0.10.1 for the correction"}, "notes": ["Charges from +1 to −3 were calculated, in a supercell of 48 atoms whose images lie 11.7 Å apart. There, at one mean-value k-point, away from Γ, VASP relaxed 18 defect structures with PBEsol, and then, with r²SCAN+rVV10, the best at each charge that the defect held. A relaxation stops, often at its first step in the second functional, once it is predicted to gain under 4 meV more in the first or 8 meV in the second, and that gain is counted. One that runs out of steps may have up to 50 meV left. The size correction (after Kumagai and Oba) uses a static permittivity of 13.4.", "The remaining notes are on the crystal's structure and ground state.", "The ground state's two gaps alone don't show whether spin–orbit coupling has inverted the bands.", "Without spin–orbit coupling, the gap in r²SCAN+rVV10 of a compound of Pb, Bi or Po can be far wider than the real one, as it is in PbTe and Bi₂Te₃.", "With spin–orbit coupling a gap in r²SCAN+rVV10 is usually too narrow, unless the bands are inverted, so it needn't be nearer the real one than the gap without."], "caution": "Some of these results are doubtful; see the notes after them.", "structure": {"cell": {"a": 6.247, "c": 12.489}, "sites": [["Al", "8d", 0.2591, 0.25, 0.125], ["Bi", "4a", 0, 0, 0], ["Sb", "4b", 0, 0, 0.5]], "relaxed_in": "r²SCAN+rVV10", "starting_structure": "a calculated one from the Alexandria database"}, "values": {"host_band_gap_eV": 1.26, "stable_charges": [1, -1], "further_charges_may_be_stable": true, "transition_levels": [{"charges": "+1/-1", "above_valence_band_eV": 1.13, "below_conduction_band_eV": 0.14}], "formation_energy_with_fermi_level_at_valence_band_top_eV": {"+1": 0.6, "0": 1.78, "-1": 2.86, "-2": 4.55}, "formation_energy_with_fermi_level_in_mid_gap_eV": 1.24, "growth_for_these_energies": {"favours_the_defect": "most", "chemical_potentials_from_elements_at_0_K_eV": {"Si": 0.0, "Al": 0.0}, "in_equilibrium_with": ["the phases into which the crystal would decompose, in its place", "elemental Al", "elemental Si"]}}, "ground_state": {"method": "r²SCAN+rVV10", "program": "our DFT code", "energy_above_hull_meV_per_atom": 14, "magnetic_order": "none"}, "notes_on_the_results": {"notes": ["Aligned by the mean electrostatic potential, HSE06's valence-band top lies 0.19 eV below r²SCAN+rVV10's, and its conduction-band bottom 0.01 eV below r²SCAN+rVV10's, whose gap is 1.08 eV with the supercell's settings. These values leave out spin–orbit coupling, which narrows the ground state's gap by 0.39 eV. Unless it is said below, a deep level stays put while those edges move, so its depth changes by that edge's shift.", "The level (+1/−1) takes more than one electron at once, but there the charge 0 lies 0.05 eV higher, so near that a negative U isn't shown.", "At a charge of +1, it has 2 Sb at 2.62 Å and 2 Bi at 2.71 Å, where Al had 2 Sb at 2.67 Å and 2 Bi at 2.74 Å. At a charge of −1, it has 2 Sb at 2.67 Å, 1 Bi at 2.75 Å and 3 Al at 3.02 to 3.23 Å, where Al had 2 Sb at 2.67 Å and 2 Bi at 2.74 Å (of which 1 Bi is now 4.06 Å away), and lies 1.7 Å off the site.", "These energies put the crystal 14 meV per atom above its competing phases of other formulas, which is within the functional's error, so it is taken as level with them, which narrows the chemical potentials' range or fixes them.", "At a charge of −1 the defect can capture a hole from the valence-band top, which frees 1.08 eV. Its luminescence isn't settled, since with the atoms held the charge of 0 didn't stay on the defect, so these numbers are only for information. The atoms then rearrange, by 11.1 amu^½ Å in mass-weighted distance, and give 0.92 eV to phonons, so the emission peaks at 0.16 eV. An atom moves by 1.5 Å or more, so that distance is too long if a like site lies nearer. By the forces that set off that motion, the phonons' mean energy is 5 meV, and so the Huang–Rhys factor is 184. That makes the band 0.16 eV wide at half its height in the cold, and 0.51 eV at 300 K. The two states' parabolas cross 0.01 eV up, which is the classical barrier to capture without light. Any error in HSE06's gap passes into these energies. This capture is at the level (0/−1), 1.08 eV above the valence-band top and 0.19 eV below the conduction-band bottom. That isn't among the levels above, since the state at a charge of 0 misses being stable by 0.05 eV where it comes nearest. In that state, with one unpaired electron and 54% of the atoms' spin on one Si, one Bi and one Sb, it has 2 Sb at 2.67 Å and 2 Bi at 2.75 Å, where Al had 2 Sb at 2.67 Å and 2 Bi at 2.74 Å.", "With the Fermi level at the valence-band top, the formation energy is 6.46 eV at a charge of −3. By these runs that charge is never stable, and in a larger cell the defect may not keep it.", "At a charge of −2, where it isn't stable, the last carriers may be the band's own, which only so small a cell holds near the defect. Only the nearest neighbours are listed, so longer bonds may be left out."], "on_the_method": {"known_error": "Twenty donors' levels were 0.15 eV from measured ones on average, but the seven deeper than 0.1 eV were 0.4 off and the worst 1.4; formation energies were 0.5 eV off for Schottky and Frenkel pairs, nearly all in halides, and a like calculation of neutral oxygen vacancies was 0.8 eV off."}}, "run_times": {"this_property": ["Our DFT code, r²SCAN single point, 2 runs (8 atoms): 5 s (36 k-points) and 8 s (147 k-points) on 4 vCPUs (AMD EPYC).", "Our DFT code, r²SCAN single point with band energies, 2 runs (8 atoms, 36 k-points): 6 s (bands at 14 k-points) and 10 s (bands at 49 k-points) on 4 vCPUs (AMD EPYC).", "Our DFT code, HSE06 single point with band energies (8 atoms, 75 k-points, bands at 3 k-points): 60 s on 16 vCPUs (AMD EPYC).", "Our DFT code, r²SCAN single point with band energies (8 atoms, 75 k-points, bands at 4 k-points): 6 s on 4 vCPUs (AMD EPYC).", "Our DFT code, r²SCAN DFPT Γ-point phonons, permittivity and Born charges with their ground state (8 atoms, 5×5×5 k-mesh, 9×9×9 k-mesh for the density and further k-points of its own for the field's response): 75 s on 16 vCPUs (AMD EPYC).", "pydefect, finite-size charge corrections, 20 runs: 2 to 4 s each on 4 vCPUs (Intel Xeon), summing to 51 s.", "Its runs, timed or not, include those on the perfect crystal, and any on an element, but not those behind its hull of competing phases."]}}